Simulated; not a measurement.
{"formula": "Na(H3PO4)(HSO4)", "space_group": "P2_1", "property": "Seebeck coefficient against doping and temperature", "of": {"carriers": "holes"}, "method": {"name": "Boltzmann equation at a constant relaxation time, on r²SCAN's bands with spin–orbit coupling and without rVV10", "program": "The DFT code and BoltzTraP2 26.3.1", "known_error": "In our only tests with gaps over 1 eV in r²SCAN, on three oxides and TiCoSb, whose gaps reach 2.2 eV, it fell short of all 14 measured coefficients, typically by a third. Our checks add no k-points between the lines that a note describes, so a value can occasionally be off by several times what they show, above all where many bands cross near an edge, as in a supercell."}, "notes": ["Each mass is that of one parabolic band with as many holes and the same conductivity or Seebeck coefficient.", "While one sign of carrier conducts, the coefficient depends on how the relaxation time changes with energy, and not on its length. The second set of values has scattering in proportion to the density of states, which in doped crystals missed measurements by more, nearly always falling short, and sometimes had the wrong sign.", "Doping only moves the Fermi level in the static crystal's bands, which is crude at 10²¹ per cm³. Phonon drag and polarons are left out, and whether the crystal can be so doped or so heated isn't calculated.", "The remaining notes are on the crystal's structure and ground state.", "The gap in r²SCAN+rVV10 is typically 20 to 30% too narrow, by our tests."], "caution": "Some of these results are doubtful; see the notes after them.", "values": {"net_doping_per_cm3": [1e+18, 1e+19, 1e+20, 1e+21], "seebeck_coefficient_microvolt_per_K": {"300 K": [806, 607, 409, 210], "600 K": [841, 643, 444, 244], "900 K": [862, 664, 465, 265]}, "seebeck_coefficient_with_scattering_by_density_of_states_microvolt_per_K": {"300 K": [792, 594, 396, 201], "600 K": [857, 659, 460, 263], "900 K": [885, 686, 488, 289]}, "seebeck_coefficient_by_axis_microvolt_per_K": {"best conducting": {"300 K": [809, 611, 412, 212], "600 K": [830, 632, 433, 230], "900 K": [842, 644, 445, 243]}, "second": {"300 K": [782, 584, 386, 192], "600 K": [870, 671, 473, 278], "900 K": [909, 710, 512, 314]}, "third": {"300 K": [864, 665, 467, 265], "600 K": [888, 690, 491, 290], "900 K": [903, 705, 506, 306]}}, "conductivity_over_relaxation_time_1e18_per_ohm_m_s": {"300 K": [0.0015, 0.015, 0.15, 1.4], "600 K": [0.0011, 0.011, 0.11, 1.0], "900 K": [0.00083, 0.0083, 0.083, 0.8]}, "conductivity_over_relaxation_time_by_axis_1e18_per_ohm_m_s": {"best conducting": {"300 K": [0.0034, 0.034, 0.34, 3.3], "600 K": [0.0024, 0.024, 0.24, 2.3], "900 K": [0.0017, 0.017, 0.17, 1.6]}, "second": {"300 K": [0.0009, 0.009, 0.089, 0.8], "600 K": [0.00066, 0.0066, 0.066, 0.64], "900 K": [0.00062, 0.0062, 0.062, 0.61]}, "third": {"300 K": [0.00014, 0.0014, 0.014, 0.15], "600 K": [0.00015, 0.0015, 0.016, 0.16], "900 K": [0.00015, 0.0015, 0.015, 0.15]}}, "fermi_level_below_the_valence_band_top_eV": {"300 K": [-0.19, -0.13, -0.07, -0.01], "600 K": [-0.43, -0.31, -0.19, -0.06], "900 K": [-0.67, -0.49, -0.31, -0.13]}, "conductivity_mass_in_electron_masses": {"300 K": [19, 19, 19, 20], "600 K": [26, 26, 27, 28], "900 K": [34, 34, 34, 35]}, "seebeck_mass_in_electron_masses": {"300 K": [11, 11, 11, 10], "600 K": [7.4, 7.4, 7.3, 6.9], "900 K": [5.8, 5.8, 5.8, 5.5]}, "highest_power_factor_over_relaxation_time_1e10_W_per_m_K2_s": {"300 K": 6.2, "600 K": 6.0, "900 K": 5.6}, "doping_at_that_power_factor_per_cm3": {"300 K": 1e+21, "600 K": 1e+21, "900 K": 1e+21}, "seebeck_coefficient_at_that_power_factor_microvolt_per_K": {"300 K": 210, "600 K": 244, "900 K": 265}, "gap_of_these_bands_eV": 6.63}, "structure": {"cell": {"a": 5.416, "b": 6.71, "c": 8.483, "beta": 96.43}, "sites": [["Na", "2a", 0.0133, 0, 0.4461], ["H", "2a", 0.0884, 0.6398, 0.927], ["H", "2a", 0.1552, 0.5504, 0.2476], ["H", "2a", 0.4325, 0.0427, 0.868], ["H", "2a", 0.4556, 0.516, 0.7761], ["P", "2a", 0.1235, 0.251, 0.8803], ["S", "2a", 0.4588, 0.2676, 0.3613], ["O", "2a", 0.0105, 0.6374, 0.2664], ["O", "2a", 0.0466, 0.7643, 0.9853], ["O", "2a", 0.1799, 0.4596, 0.8286], ["O", "2a", 0.2862, 0.2766, 0.4802], ["O", "2a", 0.2798, 0.7684, 0.5791], ["O", "2a", 0.3622, 0.1361, 0.9429], ["O", "2a", 0.3999, 0.0609, 0.2801], ["O", "2a", 0.3999, 0.4234, 0.2396]], "relaxed_in": "r²SCAN+rVV10", "starting_structure": "a calculated one from the Materials Project"}, "ground_state": {"method": "r²SCAN+rVV10", "program": "dft", "energy_above_hull_meV_per_atom": 0, "magnetic_order": "none"}, "notes_on_the_results": {"notes": ["The holes are so heavy that they may hop rather than move in bands, which the calculation assumes.", "The bands have a gap of 6.63 eV, against a gap of 6.63 eV without spin–orbit coupling.", "Within 0.3 eV of their top, the valence bands have maxima at the zone-boundary point k = (0, 0, 0.5) (one valley), at the zone-boundary point k = (0, 0.5, 0.5) (one valley, 0.04 eV lower), at Γ (one valley, 0.10 eV lower), at the zone-boundary point k = (0, 0.5, 0) (one valley, 0.28 eV lower) and further off at other points. Here k is in the reciprocal axes of the conventional cell. Valleys with a barrier of under 15 meV between them count as one. Where two bands cross, the interpolation can make the crossing look like a valley.", "The sums count the calculated bands' states within 1.2 eV of the band edges, with BoltzTraP2's limit on the Fermi function's argument (fd._FD_XMAX) set to 60. For the second set, our script finds the mean squared velocity at each energy in bins of 0.005 meV, on up to eight randomly shifted k-meshes.", "BoltzTraP2 interpolated the bands from 438 k-points that symmetry leaves distinct, and misses further points near the edges by about 1 meV. The crystal's lattice planes lie up to 8.4 Å apart, so each k-point near a band edge was put on a line of 12 across the zone, at right angles to those planes. As a check, the sums were repeated with lines of half as many, and with a Fourier series that is smoother from one line to the next, each time with other random shifts. That changes the given tables of Seebeck coefficients and conductivities by 1% or less, with a coefficient's size taken as at least 86 μV/K and at most 500.", "The values without an axis are for grains of all orientations side by side. In so low a symmetry the axes are the conductivity's principal ones, which are found anew at each doping and temperature. It can conduct under 5% as well along the third as it does at best, so the coefficient there is of little use.", "The highest power factor is sought among the dopings of 10¹⁷ to 10²¹ per cm³ that give the coefficient the carriers' own sign, and leave the Fermi level within 0.5 eV of the gap. At 300, 600 and 900 K it is still rising at one of those limits."]}, "run_times": {"this_property": ["r²SCAN single point (30 atoms, 36 k-points): 22 s on 4 vCPUs (AMD EPYC).", "r²SCAN single point (30 atoms, 126 k-points): 18 s on 16 vCPUs (AMD EPYC).", "r²SCAN single point with band energies, 2 runs (30 atoms, 36 k-points): 14 s (bands at 21 k-points) and 25 s (bands at 95 k-points) on 16 vCPUs (AMD EPYC).", "r²SCAN+SOC single point with band energies, 3 runs (30 atoms, 36 k-points): from 59 s (bands at 44 k-points) to 83 s (bands at 80 k-points) on 16 vCPUs (Intel Xeon), summing to 3.4 min.", "r²SCAN+SOC single point with band energies, 2 runs (30 atoms, 36 k-points, bands at 155 k-points): 4.5 to 5.2 min each on 16 vCPUs (Intel Xeon).", "BoltzTraP2, band interpolation and Boltzmann transport, 3 runs (30 atoms, 24 bands): from 29 s to 36 s (both of those: 438 irreducible k-points) on 4 vCPUs (AMD EPYC), summing to 1.7 min.", "BoltzTraP2, band interpolation and search for valleys (30 atoms, 24 bands, 134 irreducible k-points): 4 s on 4 vCPUs (AMD EPYC).", "Together these used 3.9 vCPU-hours."]}}